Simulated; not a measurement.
{"formula": "Ce2N2Se", "space_group": "P-3m1", "property": "lattice thermal conductivity", "of": {"temperature_K": 300}, "method": {"name": "the phonons' Boltzmann equation with three-phonon, four-phonon and isotope scattering, and wave-like tunnelling between branches, on forces from r²SCAN", "program": "The DFT code, phono3py 4.13 and FourPhonon 1.3, with our own scripts for the force constants", "known_error": "In our test of r²SCAN near 300 K on 44 crystals that are bonded in three dimensions, it lay typically 13% above single crystals' measured values and 50% above polycrystals', and one in ten was off by a factor of 2."}, "notes": ["The conductivity is a mean over directions, for the perfect lattice as it is at 0 K, whether or not that survives to this temperature.", "The force constants were fitted to the forces in 114 randomly displaced supercells, with Born charges found by perturbation theory with r²SCAN.", "The strongest bonds set the cubic forces' share, which says little of a loosely held atom.", "The carriers' medians are weighted by the heat that each mode carries, and that of the free path needn't be the product of the other two. These medians follow whichever modes still carry the heat, so more scattering can raise them.", "Branches are counted from the lowest at each wavevector.", "The phonons' mesh has 2,601 wavevectors, and a listed mode's share of the heat is that of all its equivalent wavevectors together. The modes nearest Γ also stand for the longer waves that the mesh misses, so their shares, and those of the lowest frequencies, depend on the mesh.", "Tunnelling between branches is in the conductivity, and is left out of the shares of the heat and of the medians.", "The grains' walls are taken to scatter every phonon. The values by axis within one grain include tunnelling.", "The crystal is taken as perfectly ordered, and any mixing of its elements on one kind of site, as in a solid solution, would usually lower the conductivity, and greatly if their masses differ widely.", "Wavevectors q are in the reciprocal axes of the conventional cell.", "The remaining notes are on the crystal's structure and ground state.", "The gap in r²SCAN is typically 20 to 30% too narrow, by our tests."], "values": {"conductivity_W_per_m_K": 13, "conductivity_by_axis_W_per_m_K": {"a": 14, "b": 14, "c": 9.1}, "isotopically_pure_conductivity_W_per_m_K": 13, "conductivity_in_100_nm_grains_W_per_m_K": 7.7, "conductivity_by_axis_within_one_100_nm_grain_W_per_m_K": {"a": 9.0, "b": 9.0, "c": 5.3}, "frequency_below_which_heat_is_carried_in_100_nm_grains_cm-1": {"50%": 91, "90%": 143}, "percent_of_heat_by_the_lowest_three_branches_in_100_nm_grains": 79, "lattice_thermal_diffusivity_mm2_per_s": 6.5, "isochoric_heat_capacity_MJ_per_m3_K": 1.93, "heat_carriers": {"median_free_path_nm": 43, "median_speed_km_per_s": 2.5, "median_lifetime_ps": 17, "percent_of_heat_capacity_that_carries_half_the_heat": 3.0}, "frequency_below_which_heat_is_carried_cm-1": {"50%": 77, "90%": 125}, "percent_of_heat_by_frequency_cm-1": {"0 to 20": 2, "20 to 40": 19, "40 to 60": 17, "60 to 80": 15, "80 to 100": 18, "100 to 120": 16, "120 to 140": 6, "140 to 160": 1, "160 to 180": 1, "over 180": 4}, "percent_of_heat_by_branch": {"1": 35, "2": 27, "3": 25, "4": 4, "5": 2, "6": 1, "7 to 15": 6}, "modes_that_carry_the_most_heat": [{"branch": 3, "at": "q = (1/17, 0, 0)", "equivalent_wavevectors": 6, "frequency_cm-1": 30, "speed_km_per_s": 5.1, "lifetime_ps": 120, "percent_of_heat": 4.9}, {"branch": 1, "at": "q = (1/17, 1/17, 0)", "equivalent_wavevectors": 6, "frequency_cm-1": 26, "speed_km_per_s": 2.6, "lifetime_ps": 240, "percent_of_heat": 1.9}, {"branch": 2, "at": "q = (0, 1/17, 1/9)", "equivalent_wavevectors": 6, "frequency_cm-1": 23, "speed_km_per_s": 2.9, "lifetime_ps": 170, "percent_of_heat": 1.9}, {"branch": 3, "at": "q = (1/17, 0, 1/9)", "equivalent_wavevectors": 6, "frequency_cm-1": 41, "speed_km_per_s": 5.0, "lifetime_ps": 50, "percent_of_heat": 1.6}, {"branch": 1, "at": "q = (1/17, 0, 0)", "equivalent_wavevectors": 6, "frequency_cm-1": 15, "speed_km_per_s": 2.7, "lifetime_ps": 130, "percent_of_heat": 1.4}, {"branch": 1, "at": "q = (0, 1/17, 1/9)", "equivalent_wavevectors": 6, "frequency_cm-1": 22, "speed_km_per_s": 2.7, "lifetime_ps": 140, "percent_of_heat": 1.4}, {"branch": 1, "at": "q = (1/17, 0, 1/9)", "equivalent_wavevectors": 6, "frequency_cm-1": 23, "speed_km_per_s": 2.9, "lifetime_ps": 120, "percent_of_heat": 1.4}, {"branch": 3, "at": "q = (0, 0, 1/9)", "equivalent_wavevectors": 2, "frequency_cm-1": 27, "speed_km_per_s": 5.1, "lifetime_ps": 98, "percent_of_heat": 1.3}], "heat_capacity_weighted_anharmonic_linewidth_percent_of_frequency": 1.3, "cubic_forces_at_classical_thermal_displacements_percent_of_harmonic": 12, "four_phonon_percent_of_heat_carrying_phonons_scattering": 5, "tunnelling_percent_of_conductivity": 1}, "structure": {"cell": {"a": 3.929, "c": 6.984}, "sites": [["Ce", "2d", "1/3", "2/3", 0.2972], ["N", "2d", "1/3", "2/3", 0.6239], ["Se", "1a", 0, 0, 0]], "relaxed_in": "r²SCAN", "starting_structure": "a calculated one from the Materials Project"}, "ground_state": {"method": "r²SCAN", "program": "dft", "energy_above_hull_meV_per_atom": 0, "magnetic_order": "none"}, "notes_on_the_results": {"notes": ["The conductivity would be 6% higher without four-phonon scattering, and 2% lower in the relaxation-time approximation.", "Our own correction for the longest sound waves, which phono3py's mesh samples poorly, gives 7% of the conductivity.", "By the fitted force constants, the lowest optical mode at Γ is 117 cm⁻¹, moving the atoms mostly perpendicular to c, with 100% of its kinetic energy on Ce; and the lowest mode of the waves that double the cell, at A, is 60 cm⁻¹, moving the atoms mostly perpendicular to c, with 92% of its kinetic energy on Ce. A mode can be low because its atoms are heavy, so these shares needn't show which atom is held most loosely.", "A separate calculation of its harmonic spectrum, by frozen waves, found no imaginary mode at its own wavevectors."]}, "run_times": {"this_property": ["Drawing of randomly displaced supercells: 1 s on 4 vCPUs (AMD EPYC).", "r²SCAN single point, 108 runs: from 56 s (20 atoms, 18 k-points) to 2.8 min (30 atoms, 15 k-points) on 4 vCPUs (AMD EPYC), summing to 2.7 h.", "r²SCAN single point, 10 runs (30 atoms): from 28 s (18 k-points) to 78 s (36 k-points) on 16 vCPUs (AMD EPYC), summing to 8.4 min.", "r²SCAN DFPT permittivity and Born charges with their ground state (5 atoms, 288 k-points, 288-point k-mesh for the field's response in a reduced basis, 2,160-point k-mesh for the sum of the electric susceptibility): 3.9 min on 4 vCPUs (AMD EPYC).", "phono3py and FourPhonon, phonon Boltzmann transport with three-phonon scattering and randomly sampled four-phonon processes, after a fit of force constants to given forces (5 atoms, 2,601 three-phonon q-points): 2.6 min on 16 vCPUs (Intel Xeon).", "Together these used 14 vCPU-hours."]}}